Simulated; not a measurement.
{"material": "amorphous SiO₂/largely crystalline HfO₂ with an oxide layer of 75% Pb and 25% Ce", "family": "dipole layers between amorphous silica and largely crystalline hafnia", "design": {"dopant": "Pb", "codopant": "Ce", "share": 25}, "added_cations_1e14_per_cm2": {"Ce": 1.81, "Pb": 5.44}, "method": "Learned potentials made this structure. NEP89 quenched the two films, and PET-MAD relaxed them, and then, with every mass set to 25 u, melted the middle of the stack at 5000 K, held it at 3200 K for 4.5 ps, cooled it to 1400 K in 9 ps and then to 100 K, and relaxed it. r²SCAN at 500 eV (PAW, Γ point, dipole correction) then relaxed it for up to 12 steps, towards 0.12 eV/Å. Atoms tagged 0 stayed where the potentials put them, and those tagged 2 moved as one body. The undoped stacks' and crystalline oxides' values were calculated beforehand in the DFT code, with the same PAW files. A threshold shift is the vacuum step of a blank, which is the same stack with a layer of HfO₂, less this stack's.", "check_against_measurements": "This method missed its check: for six elements, differences between mean shifts were 0.32 V off, where 0.25 was allowed and predicting no change gives 0.44. That supports a large change's direction, and not its size. The other quantities are unchecked. No measured shift was compared for Ce. No measured shift was compared for Pb.", "limits": "There is no silicon channel, gate metal or fixed charge, and the layer was put at the interface by hand. The potentials have no explicit long-range electrostatics. PET-MAD's energies favour large dipoles more than r²SCAN's do, so it probably exaggerates differences between layers. The slab's free faces can set its gap. The melt's height is fixed by an assumed volume for each oxide, which the added thickness mostly repeats.", "note": "This is one small glass. Its step scatters from glass to glass by 0.6 to 1.2 V, depending on the layer, so only the mean of many is a prediction. A state's shares are as the DFT code divides it among the atoms, and another division would give other shares.", "zero_of_the_shifts": "The blank only adds HfO₂ to HfO₂, which should shift nothing, yet its vacuum step lies 0.26 ± 0.05 V from that of the stack with no layer, for an unknown cause. So the zero of these shifts is unsure by about that much, and those from the blank were mostly more negative than the measured ones.", "threshold_shift_of_all_cells_V": {"mean": -0.707, "standard_error": 0.065, "cells": 122, "mean_from_the_stack_with_no_layer": -0.448}, "left_out_of_the_mean_because": "the gap was under 0.2 eV", "r2SCAN": {"vacuum_step_hafnia_less_silica_eV": 1.179, "slab_gap_eV": 0.061, "highest_filled_state_shares": {"O": 0.96, "Si": 0.0, "Hf": 0.04, "Ce": 0.0, "Pb": 0.0}, "lowest_empty_state_shares": {"O": 0.03, "Si": 0.0, "Hf": 0.0, "Ce": 0.96, "Pb": 0.0}, "threshold_shift_V": -2.768, "largest_force_left_eV_per_angstrom": 0.085, "dopants": {"Ce": {"effective_coordination_number": 4.98, "oxygen_bond_angstrom": 2.217, "share_of_its_oxygens_on_Si": 0.67, "share_of_its_oxygens_on_Hf": 0.33}, "Pb": {"effective_coordination_number": 3.5, "oxygen_bond_angstrom": 2.363, "share_of_its_oxygens_on_Si": 0.7, "share_of_its_oxygens_on_Hf": 0.45}}, "Si_O_Si_bridges": 37, "oxygens_on_one_Si": 21, "O_O_bonds": 0}, "structure_from_the_learned_potentials": {"cell_angstrom": [10.5, 10.5, 30.0], "elements": "O Si O O Si O O O O O O O Si Si O O Si Si O O Si O O O O O O Si Si O Si Si O Si Si Si O Si O O O Si Si O O O O O Si Si O O Si Si O O O O O O Si O O O O Si O O O O Si O O O O Hf O O Hf O O O O O O O Hf O O O O O O Hf O O O O Hf O O O Hf Hf O O Hf Hf O O O O O O O O Hf O Hf O Hf Hf O Hf O Hf O Hf O Hf Hf O Hf O O Hf O Hf Hf O O Hf O Hf O Ce O Pb Pb O Pb O O O Pb Pb Ce O O Pb O O", "tags": "111010100010011100000100100111111011000101011111000100100001010010110010122222112211112221212122112212111122211111121222122221212111212122211211111111111111111111", "positions_angstrom": [[3.12, 7.003, 12.638], [4.128, 9.058, 17.074], [0.884, 3.022, 12.223], [10.174, 3.996, 5.384], [6.561, 2.425, 13.549], [6.128, 1.006, 5.862], [1.948, 7.76, 19.24], [4.032, 7.667, 8.486], [0.287, 7.834, 7.7], [8.171, 8.088, 8.05], [2.686, 5.536, 15.946], [9.475, 1.37, 5.776], [5.433, 10.312, 6.757], [3.982, 3.557, 9.489], [9.875, 8.531, 10.016], [9.358, 10.156, 11.917], [9.619, 8.668, 8.45], [2.504, 10.096, 7.018], [2.319, 4.42, 5.763], [2.261, 8.677, 6.216], [0.765, 8.012, 6.156], [6.941, 7.105, 10.112], [1.303, 0.606, 6.645], [10.314, 9.224, 5.545], [7.446, 1.319, 12.718], [5.412, 8.695, 6.439], [7.575, 3.194, 5.686], [1.86, 7.059, 11.651], [3.996, 4.855, 15.328], [4.798, 4.7, 10.251], [7.596, 5.746, 17.933], [7.865, 0.252, 11.622], [10.4, 4.056, 9.904], [4.936, 7.294, 7.182], [7.064, 7.827, 11.554], [1.152, 3.929, 10.956], [6.409, 2.52, 7.989], [6.594, 1.3, 9.05], [6.242, 6.45, 7.629], [2.558, 3.257, 10.277], [8.523, 5.543, 8.608], [9.801, 8.6, 11.617], [10.264, 0.127, 6.429], [7.685, 1.06, 10.164], [1.484, 5.488, 11.4], [3.463, 4.144, 13.91], [8.591, 7.645, 12.13], [6.869, 9.464, 11.513], [9.132, 2.937, 6.093], [0.816, 5.0, 6.016], [6.099, 10.469, 8.239], [2.179, 7.724, 10.22], [6.217, 2.586, 6.363], [9.75, 4.507, 8.482], [0.651, 8.006, 12.278], [9.269, 3.171, 7.697], [0.504, 5.069, 7.615], [4.152, 6.164, 6.305], [0.719, 6.55, 5.452], [4.108, 9.488, 10.624], [3.755, 4.588, 6.536], [4.867, 2.045, 9.749], [2.544, 9.824, 8.61], [3.454, 4.271, 8.099], [4.159, 9.536, 18.643], [7.463, 6.754, 8.621], [8.417, 4.348, 17.8], [5.083, 5.903, 14.638], [3.888, 0.28, 6.616], [4.923, 3.544, 6.037], [3.277, 8.676, 9.516], [9.679, 10.195, 7.892], [9.126, 0.515, 16.073], [2.69, 2.456, 22.596], [10.465, 2.448, 22.79], [4.095, 7.697, 23.086], [2.723, 0.699, 24.547], [7.974, 0.699, 24.547], [4.513, 1.713, 16.019], [9.04, 9.558, 18.865], [10.458, 5.944, 22.795], [7.968, 4.198, 24.561], [9.019, 3.904, 20.709], [6.527, 7.867, 20.338], [3.841, 2.068, 18.148], [0.061, 3.199, 17.018], [9.342, 4.194, 23.086], [2.719, 4.196, 24.556], [0.284, 0.693, 24.605], [8.808, 1.979, 18.827], [2.682, 5.942, 22.599], [6.75, 0.38, 20.263], [7.932, 5.942, 22.6], [2.318, 6.284, 17.876], [7.941, 2.458, 22.6], [10.465, 9.442, 22.787], [0.825, 2.453, 19.495], [3.941, 7.721, 21.022], [1.432, 2.447, 24.178], [7.971, 7.695, 24.551], [0.434, 5.791, 18.785], [5.53, 7.702, 24.616], [10.395, 0.638, 19.377], [7.74, 2.289, 20.534], [0.05, 8.129, 17.142], [4.467, 4.467, 20.742], [4.095, 4.198, 23.085], [6.683, 2.45, 24.183], [5.211, 9.447, 22.794], [6.014, 2.7, 19.518], [9.135, 0.729, 21.02], [0.902, 9.709, 20.251], [9.392, 7.856, 20.953], [2.551, 4.234, 18.295], [6.086, 3.665, 12.626], [0.28, 7.696, 24.611], [4.55, 4.047, 18.787], [5.534, 0.698, 24.608], [9.346, 7.693, 23.083], [5.528, 4.198, 24.614], [7.886, 9.189, 20.559], [4.1, 0.7, 23.082], [2.719, 7.695, 24.553], [6.678, 5.947, 24.186], [5.216, 2.451, 22.793], [5.267, 6.366, 20.429], [5.208, 5.95, 22.799], [2.837, 9.271, 20.414], [2.689, 9.446, 22.597], [10.062, 4.001, 18.98], [10.391, 7.804, 19.177], [6.108, 1.139, 17.169], [1.431, 9.443, 24.178], [2.901, 8.05, 16.725], [7.941, 9.446, 22.598], [1.808, 2.404, 17.598], [0.277, 4.194, 24.612], [9.352, 0.694, 23.08], [6.681, 9.447, 24.18], [3.914, 0.501, 20.765], [4.112, 6.171, 18.709], [1.427, 5.942, 24.182], [1.147, 0.478, 17.736], [5.148, 0.838, 19.194], [2.505, 2.275, 15.69], [8.258, 2.118, 16.68], [6.362, 5.34, 18.922], [1.198, 3.734, 14.412], [8.216, 8.642, 16.787], [7.478, 3.091, 14.721], [3.683, 0.941, 11.472], [5.305, 1.604, 14.164], [4.788, 3.861, 16.366], [5.508, 8.476, 16.495], [7.479, 5.455, 14.44], [4.653, 8.209, 14.351], [4.596, 5.262, 12.297], [8.478, 6.97, 18.513], [6.064, 7.098, 12.557], [1.094, 9.633, 15.932], [7.233, 6.197, 16.424], [3.737, 10.37, 16.15]]}, "structure_after_r2SCAN": {"cell_angstrom": [10.5, 10.5, 30.0], "elements": "O Si O O Si O O O O O O O Si Si O O Si Si O O Si O O O O O O Si Si O Si Si O Si Si Si O Si O O O Si Si O O O O O Si Si O O Si Si O O O O O O Si O O O O Si O O O O Si O O O O Hf O O Hf O O O O O O O Hf O O O O O O Hf O O O O Hf O O O Hf Hf O O Hf Hf O O O O O O O O Hf O Hf O Hf Hf O Hf O Hf O Hf O Hf Hf O Hf O O Hf O Hf Hf O O Hf O Hf O Ce O Pb Pb O Pb O O O Pb Pb Ce O O Pb O O", "tags": "111010100010011100000100100111111011000101011111000100100001010010110010122222112211112221212122112212111122211111121222122221212111212122211211111111111111111111", "positions_angstrom": [[3.095, 6.93, 12.614], [4.015, 8.965, 17.136], [0.891, 2.987, 12.217], [10.174, 3.996, 5.384], [6.525, 2.373, 13.58], [6.128, 1.006, 5.862], [1.837, 7.628, 19.287], [4.032, 7.667, 8.486], [0.287, 7.834, 7.7], [8.171, 8.088, 8.05], [2.628, 5.44, 15.952], [9.475, 1.37, 5.776], [5.433, 10.312, 6.757], [3.957, 3.535, 9.5], [9.866, 8.524, 10.01], [9.341, 10.117, 11.925], [9.619, 8.668, 8.45], [2.504, 10.096, 7.018], [2.319, 4.42, 5.763], [2.261, 8.677, 6.216], [0.765, 8.012, 6.156], [6.924, 7.082, 10.107], [1.303, 0.606, 6.645], [10.314, 9.224, 5.545], [7.393, 1.264, 12.721], [5.412, 8.695, 6.439], [7.575, 3.194, 5.686], [1.847, 7.002, 11.619], [3.953, 4.771, 15.349], [4.726, 4.673, 10.306], [7.464, 5.589, 18.007], [7.848, 0.213, 11.626], [10.377, 4.016, 9.892], [4.936, 7.294, 7.182], [7.036, 7.786, 11.564], [1.139, 3.878, 10.943], [6.409, 2.52, 7.989], [6.594, 1.3, 9.05], [6.242, 6.45, 7.629], [2.52, 3.178, 10.227], [8.523, 5.543, 8.608], [9.78, 8.557, 11.615], [10.264, 0.127, 6.429], [7.678, 1.033, 10.164], [1.471, 5.447, 11.318], [3.45, 4.074, 13.913], [8.572, 7.596, 12.109], [6.858, 9.426, 11.492], [9.132, 2.937, 6.093], [0.816, 5.0, 6.016], [6.099, 10.469, 8.239], [2.171, 7.708, 10.205], [6.217, 2.586, 6.363], [9.75, 4.507, 8.482], [0.632, 7.943, 12.245], [9.269, 3.171, 7.697], [0.504, 5.069, 7.615], [4.152, 6.164, 6.305], [0.719, 6.55, 5.452], [4.098, 9.482, 10.627], [3.755, 4.588, 6.536], [4.876, 2.034, 9.738], [2.544, 9.824, 8.61], [3.454, 4.271, 8.099], [4.019, 9.443, 18.694], [7.463, 6.754, 8.621], [8.317, 4.213, 17.836], [5.03, 5.835, 14.658], [3.888, 0.28, 6.616], [4.923, 3.544, 6.037], [3.268, 8.67, 9.523], [9.679, 10.195, 7.892], [9.06, 0.349, 16.105], [2.531, 2.323, 22.652], [10.305, 2.315, 22.847], [3.935, 7.564, 23.142], [2.563, 0.566, 24.603], [7.815, 0.567, 24.603], [4.464, 1.623, 16.071], [8.932, 9.42, 18.909], [10.299, 5.811, 22.851], [7.809, 4.066, 24.618], [8.883, 3.775, 20.731], [6.407, 7.747, 20.344], [3.754, 1.947, 18.153], [-0.032, 3.063, 17.034], [9.182, 4.062, 23.142], [2.559, 4.063, 24.613], [0.124, 0.56, 24.662], [8.709, 1.854, 18.866], [2.522, 5.809, 22.655], [6.651, 0.24, 20.248], [7.772, 5.809, 22.657], [2.235, 6.162, 17.931], [7.782, 2.325, 22.657], [10.306, 9.31, 22.843], [0.722, 2.325, 19.511], [3.823, 7.587, 21.065], [1.273, 2.314, 24.234], [7.812, 7.562, 24.608], [0.34, 5.656, 18.813], [5.37, 7.569, 24.672], [10.28, 0.499, 19.429], [7.628, 2.151, 20.592], [-0.07, 7.999, 17.176], [4.308, 4.338, 20.794], [3.935, 4.066, 23.142], [6.524, 2.317, 24.239], [5.052, 9.314, 22.85], [5.88, 2.565, 19.614], [9.013, 0.6, 21.06], [0.784, 9.581, 20.303], [9.267, 7.723, 20.992], [2.45, 4.112, 18.295], [6.07, 3.614, 12.645], [0.12, 7.563, 24.667], [4.44, 3.93, 18.872], [5.375, 0.566, 24.665], [9.187, 7.56, 23.139], [5.368, 4.066, 24.671], [7.762, 9.057, 20.62], [3.941, 0.568, 23.138], [2.56, 7.562, 24.61], [6.519, 5.815, 24.242], [5.056, 2.318, 22.849], [5.161, 6.24, 20.526], [5.048, 5.817, 22.856], [2.713, 9.135, 20.484], [2.529, 9.313, 22.654], [9.957, 3.873, 19.035], [10.277, 7.653, 19.236], [6.054, 1.085, 17.181], [1.272, 9.31, 24.234], [2.803, 7.946, 16.762], [7.781, 9.313, 22.655], [1.714, 2.272, 17.637], [0.118, 4.061, 24.668], [9.192, 0.562, 23.137], [6.522, 9.314, 24.236], [3.794, 0.373, 20.827], [4.018, 6.046, 18.766], [1.268, 5.81, 24.238], [1.051, 0.345, 17.784], [5.008, 0.722, 19.288], [2.43, 2.179, 15.713], [8.208, 1.986, 16.726], [6.258, 5.179, 19.024], [1.169, 3.644, 14.487], [8.129, 8.523, 16.859], [7.456, 3.008, 14.753], [3.665, 0.937, 11.493], [5.262, 1.551, 14.179], [4.733, 3.763, 16.365], [5.408, 8.378, 16.577], [7.466, 5.372, 14.56], [4.568, 8.151, 14.473], [4.604, 5.233, 12.373], [8.374, 6.81, 18.54], [6.036, 7.071, 12.572], [0.957, 9.518, 15.986], [7.011, 6.013, 16.517], [3.68, 10.27, 16.175]]}, "run_times": ["melt and quench of 2 cells with the learned potential PET-MAD, 64 runs (162 atoms): 2,190 to 7,304 s each on 4 vCPUs (AMD EPYC, Intel Xeon).", "r²SCAN relaxation, 128 runs (162 atoms): 320 to 14,587 s each on 16 vCPUs (AMD EPYC, Intel Xeon).", "HSE06 single point, 3 runs (162 atoms): 591 to 923 s each on 16 vCPUs (AMD EPYC)."]}